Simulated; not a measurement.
{"formula": "Cu3FeS4", "space_group": "I-42m", "property": "electric field gradients and quadrupole couplings", "method": {"name": "r²SCAN", "program": "dft", "known_error": "In our tests on 74 crystals, none a known magnet or with a U, 83 quadrupole couplings lay typically 10% from the measured ones, but small ones can be far off, and in four salts with nearly degenerate d orbitals Fe's Mössbauer splittings were mostly 1.6 to 3 times too large."}, "notes": ["The gradients are for atoms at rest. Vzz is the tensor's principal value of largest size. A coupling is the size of eQVzz/h, for the isotope's tabulated quadrupole moment Q (Stone, IAEA, INDC(NDS)-0833, 2021). A site's number counts its element's sites in the structure's order.", "The gradients are those of the magnetic state, whose order, uneven filling of the orbitals or slight distortion can give a site a gradient or an asymmetry that the structure's symmetry forbids. Where it makes a site's atoms differ, the largest is given. An NQR line leaves out the hyperfine field of that order, which would split it.", "The remaining notes are on the crystal's structure and ground state.", "Without a U, r²SCAN can turn an insulating sulfide or selenide with moments into a metal, as r²SCAN did GaV₄S₈ in our tests, though most such metals had no gap in HSE06 either.", "r²SCAN can give a metal moments that are too large, or that the real one lacks, and can choose the wrong order."], "caution": "Some of these results are doubtful; see the notes after them.", "values": {"sites": {"Cu1": {"Vzz_1e21_V_per_m2": 0.59, "asymmetry": 0.0, "Vzz_axis": "along c", "isotope": "63Cu", "quadrupole_coupling_size_MHz": 3.14, "highest_NQR_line_MHz": 1.57}, "Cu2": {"Vzz_1e21_V_per_m2": -0.13, "asymmetry": 0.0, "Vzz_axis": "along c", "isotope": "63Cu", "quadrupole_coupling_size_MHz": 0.7, "highest_NQR_line_MHz": 0.35}, "Fe": {"Vzz_1e21_V_per_m2": 0.54, "asymmetry": 0.0}, "S": {"Vzz_1e21_V_per_m2": -0.27, "asymmetry": 0.19, "isotope": "33S", "quadrupole_coupling_size_MHz": 0.461, "highest_NQR_line_MHz": 0.232}}}, "structure": {"cell": {"a": 5.217, "c": 10.362}, "sites": [["Cu", "2a", 0, 0, 0], ["Cu", "4d", 0, 0.5, 0.25], ["Fe", "2b", 0, 0, 0.5], ["S", "8i", 0.2477, 0.2477, 0.3758]], "relaxed_in": "r²SCAN", "starting_structure": "a calculated one from the Materials Project"}, "ground_state": {"method": "r²SCAN", "program": "dft", "energy_above_hull_meV_per_atom": 5, "magnetic_order": "ferromagnetic"}, "notes_on_the_results": {"notes": ["By Löwdin's projections, Cu1's d orbitals hold 9.63 electrons, and dxy + dx²−y² − (dxz + dyz)/2 − dz² is −0.01, with z along the axis of Vzz; Cu2's d orbitals hold 9.62 electrons, and dxy + dx²−y² − (dxz + dyz)/2 − dz² is 0.00, with z along the axis of Vzz. These counts move charge from anions to cations, so they compare only between sites with like neighbours, and to about 0.03 electron. A positive imbalance makes Vzz more positive, but uneven p orbitals, which aren't counted, often outweigh it.", "At Fe and S, a coarser mesh of k-points may change the gradient by up to a quarter, or by 0.04 × 10²¹ V/m² where it is small."]}, "run_times": {"this_property": ["r²SCAN single point with electric field gradients, 2 runs (8 atoms, spin-polarised): 72 s (1,600 k-points) and 2.1 min (3,200 k-points) on 16 vCPUs.", "r²SCAN single point (8 atoms, 600 k-points, spin-polarised): 2.5 min on 4 vCPUs (AMD EPYC).", "Together these used 62 vCPU-minutes."]}}